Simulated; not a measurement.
{"formula": "La3Pd2In3", "space_group": "C2/m", "property": "plasma frequency and Fermi velocity", "method": {"name": "r²SCAN", "program": "The DFT code and BoltzTraP2 26.3.1", "known_error": "In our tests on 28 metals, its plasma frequencies missed the measured ones by 13% in the median and were mostly too high, most of all in the magnets Fe and FeSn, at 1.7 and 2.6 times the measured."}, "notes": ["BoltzTraP2 interpolated the bands from 6344 irreducible k-points. The sums over the Fermi surface are at 300 K, without spin–orbit coupling. The plasma frequency is Drude's, unscreened. All electrons are taken to have one mean free path λ, which isn't calculated. Correlations that make electrons heavier are left out."], "caution": "The crystal's structure or ground state is in some doubt; see the notes after the results.", "structure": {"cell": {"a": 17.452, "b": 4.69, "c": 5.326, "beta": 101.82}, "sites": [["La", "2a", 0, 0, 0], ["La", "4i", 0.1592, 0, 0.5914], ["Pd", "4i", 0.2232, 0, 0.1289], ["In", "2d", 0, 0.5, 0.5], ["In", "4i", 0.3616, 0, 0.923]], "relaxed_in": "r²SCAN", "starting_structure": "a calculated one from the Alexandria database"}, "values": {"plasma_frequency_eV": 2.34, "rms_fermi_velocity_1e5_m_per_s": 3.08, "resistivity_times_mean_free_path_1e-16_ohm_m2": 30.2, "lowest_plasma_frequency_eV": 1.99, "highest_plasma_frequency_eV": 2.55, "resistivity_times_mean_free_path_along_best_axis_1e-16_ohm_m2": 26.5, "resistivity_times_mean_free_path_along_worst_axis_1e-16_ohm_m2": 39.1}, "ground_state": {"method": "r²SCAN", "program": "dft", "energy_above_hull_meV_per_atom": 68, "magnetic_order": "none"}, "notes_on_the_results": {"notes": ["The plasma frequency is 2.55 eV at 15° from [10−1], 2.44 along b and 1.99 at 31° from the normal to the ab plane, with a root mean square of 2.34. On their own k-mesh, these sums have 0.59 states per eV and atom at the Fermi level.", "The resistivity times λ is 26.5 × 10⁻¹⁶ Ω m² at 18° from [10−1], 27.9 along b and 39.1 at 34° from the normal to the ab plane, with a harmonic mean of 30.2.", "The remaining notes are on the crystal's structure and ground state.", "Another structure of this formula, one from Alexandria in space group P-62m, lies 17 meV per atom below the crystal."]}, "run_times": {"this_property": ["r²SCAN single point with band energies, 13 runs (8 atoms, 240 k-points): from 17 s (bands at 112 k-points) to 87 s (bands at 1,586 k-points) on 16 vCPUs (Intel Xeon), summing to 9.1 min.", "BoltzTraP2, band interpolation and Boltzmann transport, 4 runs (8 atoms, 7 bands): from 2 s (112 irreducible k-points) to 13 s (2,119 irreducible k-points) on 4 vCPUs (AMD EPYC), summing to 20 s.", "BoltzTraP2, band interpolation and Boltzmann transport (8 atoms, 7 bands, 6,344 irreducible k-points): 1.7 min on 32 vCPUs (AMD EPYC).", "Together these used 3.4 vCPU-hours."]}}